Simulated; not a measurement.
{"formula": "Sr2PdCuP2", "space_group": "P-6m2", "property": "Bader charges", "method": {"name": "r²SCAN, with Bader's analysis of the density", "program": "our DFT code", "known_error": "In our tests on over 100 crystals, our DFT code's and VASP's mean charges of an element differed by 0.01 e in the median, and by about 0.3 e at most, in perchlorates, where our DFT code's match a calculation with all the electrons."}, "notes": ["Sites are numbered by element in the order of the structure's list, and are given only where an element's atoms differ by 0.05 e or more.", "A Bader charge is not an oxidation state: in a salt it's usually smaller, and in an alloy it also counts how the atoms share the space.", "Our own script averages the atoms' charges, and gives any maximum of the density on a bond between two like atoms of a non-metal or metalloid to those atoms.", "Electrons between the atoms, as in an electride, count as an atom's unless the density has a maximum there."], "values": {"mean_charges_e": {"Sr": 1.43, "Pd": -0.56, "Cu": -0.05, "P": -1.12}, "charges_of_unlike_sites_e": {"P1": -1.31, "P2": -0.93}, "mean_basin_volumes_Å3": {"Sr": 18.4, "Pd": 22.5, "Cu": 17.5, "P": 25.8}}, "structure": {"cell": {"a": 4.118, "c": 8.746}, "sites": [["Sr", "2g", 0, 0, 0.2503], ["Pd", "1c", "1/3", "2/3", 0], ["Cu", "1f", "2/3", "1/3", 0.5], ["P", "1d", "1/3", "2/3", 0.5], ["P", "1e", "2/3", "1/3", 0]], "relaxed_in": "r²SCAN", "starting_structure": "a calculated one from the Open Quantum Materials Database"}, "ground_state": {"method": "r²SCAN", "program": "our DFT code", "energy_above_hull_meV_per_atom": 0, "magnetic_order": "none"}, "run_times": {"this_property": ["Our DFT code, r²SCAN single point with Bader charges (6 atoms, 864 k-points): 23 s on 4 vCPUs (AMD EPYC)."]}}